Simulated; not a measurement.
{"formula": "Co6Al5Si", "space_group": "Cmmm", "property": "altermagnetism and spin splitting", "method": {"name": "r²SCAN", "program": "dft", "known_error": "Its classing of a given order agreed with a second analysis for all 137 antiferromagnets in our tests, so it is as sure as the calculated order and structure."}, "notes": ["The remaining notes are on the crystal's structure and ground state.", "r²SCAN can give a metal moments that are too large, or that the real one lacks, and can choose the wrong order."], "structure": {"cell": {"a": 4.016, "b": 12.056, "c": 5.549}, "sites": [["Co", "4k", 0, 0, 0.2591], ["Co", "8n", 0, 0.3372, 0.2541], ["Al", "2b", 0.5, 0, 0], ["Al", "4i", 0, 0.1672, 0], ["Al", "4j", 0, 0.169, 0.5], ["Si", "2c", 0.5, 0, 0.5]], "relaxed_in": "r²SCAN", "starting_structure": "a calculated one from the Alexandria database"}, "values": {"is_altermagnet": false, "largest_spin_moment_within_a_sphere_μB": 0.68}, "ground_state": {"method": "r²SCAN", "program": "dft", "energy_above_hull_meV_per_atom": 0, "magnetic_order": "antiferromagnetic"}, "notes_on_the_results": {"notes": ["In the calculated order, spins are opposed in all of the Co1–Co1 pairs at 2.67 Å and in all of the Co2–Co2 pairs at 2.73 Å. An element's sites are numbered as they come in the structure. The real crystal's pattern can be another.", "It isn't an altermagnet, since an inversion takes one spin's atoms to the other's, which makes the two spins' bands the same at every k-point. None of the orders that were searched is one."]}}